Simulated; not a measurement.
{"formula": "Cs2Bi2PaTe6", "space_group": "C2/m", "property": "relaxed structure and formation energy", "method": {"name": "r²SCAN+rVV10", "program": "dft", "known_error": "On compounds of Pa to Cm in our tests, with or without rVV10, it missed over 50 measured formation enthalpies by 0.07 to 0.08 eV per atom and 147 volumes by 2.2% on average. Its competing phases and elements may have used any of our builds. Put on one zero, their energies agreed within 0.13 meV per atom in nine of ten, but about one magnetic run in fifty ended in another state."}, "notes": ["A learned potential took the relaxation's first steps, and DFT finished it. No distortion of lower symmetry was looked for, except any that an order of spins or orbitals brings, so the crystal may be unstable against one.", "The values with spin–orbit coupling rest on a further run, with no atom moved and the spins started along c. All the others leave it out. With Pa to Cm we haven't tested the coupling's effect on the formation energy against measurement, and it can differ much between functionals and between programs.", "The hull is built from a list of measured and predicted phases of these elements, in the same method. Most of those were relaxed by a learned potential and then loosely by DFT, which in a few left the potential's cell as it was.", "In our tests the cohesive energies of Th to Cm missed by up to 1 eV per atom.", "Without spin–orbit coupling, which lowers free atoms of Tl, Pb, Bi and Po, the cohesive energy is too high.", "A label such as Te1 counts that element's sites, in the structure's order.", "Our list of phases has no other structure of this formula, so none was compared.", "Few compounds of Pa have been made, so a missing competing phase is likelier than usual.", "A partly filled 5f shell has several states in r²SCAN, and a calculation can end in one that is up to 0.1 eV per atom above the lowest, with another gap and another ranking of the magnetic orders.", "The moments on protactinium are the spins alone, without the orbital moment, which opposes the spin and is usually as large or larger. The real moments on protactinium, and their order, may be quite different, or they may vanish.", "Protactinium has no stable isotope, so this crystal is radioactive.", "Its gap is called direct or indirect in the zone of the magnetic cell, which is twice as large as the crystal's primitive cell and folds its bands.", "Its band edges weren't searched for again with spin–orbit coupling, so its gap with that may be too wide. Its two gaps alone don't show whether spin–orbit coupling has inverted the bands.", "With moments on an open 5f shell, the gap in r²SCAN+rVV10 was typically one to two thirds of HSE06's in our tests, both without spin–orbit coupling, which may narrow them.", "With spin–orbit coupling a gap in r²SCAN+rVV10 is usually too narrow, unless the bands are inverted, so it needn't be nearer the real one than the gap without.", "r²SCAN+rVV10 can choose the wrong magnetic order, or give one to a crystal that really has none."], "structure": {"cell": {"a": 7.777, "b": 13.489, "c": 9.458, "beta": 106.33}, "sites": [["Cs", "4g", 0, 0.1671, 0], ["Bi", "4h", 0, 0.331, 0.5], ["Pa", "2c", 0, 0, 0.5], ["Te", "4i", 0.2659, 0, 0.3081], ["Te", "8j", 0.2326, 0.1636, 0.6941]], "relaxed_in": "r²SCAN+rVV10", "before_relaxation": {"source": "a calculated one from the Alexandria database", "space_group": "C2/m", "cell": {"a": 7.91, "b": 13.679, "c": 9.56, "beta": 106.61}, "sites": [["Cs", "4g", 0, 0.1689, 0], ["Bi", "4h", 0, 0.3307, 0.5], ["Pa", "2c", 0, 0, 0.5], ["Te", "4i", 0.2609, 0, 0.3121], ["Te", "8j", 0.2295, 0.1624, 0.6899]]}}, "values": {"formation_energy_eV_per_atom": -0.828, "energy_above_hull_meV_per_atom": 19, "cohesive_energy_eV_per_atom": 3.42, "band_gap_eV": 0.9, "gap_is_direct": true, "least_direct_gap_eV": 0.9, "density_g_per_cm3": 5.86, "volume_Å3_per_atom": 43.28, "magnetic_order": "antiferromagnetic", "kind_of_order_is_decided_in_this_method": true, "net_moment_μB_per_formula_unit": 0.0, "formation_energy_with_spin_orbit_eV_per_atom": -0.779, "band_gap_with_spin_orbit_eV": 0.26, "dimensions_of_bonding": 3, "is_polar": false, "nearest_neighbours_Å": {"Pa–Te": 3.11, "Bi–Te": 3.14, "Cs–Te": 3.8}, "neighbours": {"Cs": "6 Te (2 at 3.80, 2 at 3.81 and 2 at 3.82 Å)", "Bi": "6 Te (4 at 3.14 and 2 at 3.15 Å) [BiTe₆ octahedron]", "Pa": "6 Te at 3.11 Å [PaTe₆ octahedron]", "Te1": "1 Pa at 3.11 Å, 2 Bi at 3.15 Å and 2 Cs at 3.80 Å", "Te2": "1 Pa at 3.11 Å, 2 Bi at 3.14 Å and 2 Cs at 3.81 and 3.82 Å"}, "lowest_mixture_of_other_formulas": [{"formula": "CsBiTe2", "space_group": "R-3m", "share_of_atoms": 0.424, "formation_energy_eV_per_atom": -0.742, "structure_is_by_analogy": true}, {"formula": "CsPa2Te5", "space_group": "I4/mcm", "share_of_atoms": 0.364, "formation_energy_eV_per_atom": -1.154, "structure_is_from": "OQMD"}, {"formula": "Cs2Bi4Te7", "space_group": "P2_1/m", "share_of_atoms": 0.197, "formation_energy_eV_per_atom": -0.571, "structure_is_by_analogy": true}, {"formula": "Bi", "share_of_atoms": 0.015}], "energy_above_that_mixture_meV_per_atom": 19}, "notes_on_the_results": {"notes": ["Through its 6 Te, Bi shares edges with 3 Bi and 3 Pa. Through its 6 Te, Pa shares edges with 6 Bi. That count leaves out Cs.", "The formation energy is relative to bcc Cs, rhombohedral Bi, tetragonal Pa and trigonal Te."]}, "run_times": {"relaxation_and_ground_state": ["The learned potential PET-MAD, first guess at the structure, which DFT may not use (11 atoms): 13 s on 4 vCPUs (AMD EPYC).", "r²SCAN+rVV10 single point, 3 runs (11 atoms): from 17 s (30 k-points, light settings) to 39 s (3×3×3 k-mesh, spin-polarised) on 4 vCPUs (Intel Xeon), summing to 90 s.", "r²SCAN+rVV10 single point, 10 runs (spin-polarised): from 6 s (11 atoms, 40 k-points, light settings) to 52 s (22 atoms, 18 k-points, light settings) on 16 vCPUs, summing to 3.3 min.", "r²SCAN+rVV10 relaxation, 3 runs (spin-polarised): from 19 s (11 atoms, 45 k-points, 7 steps) to 2.4 min (22 atoms, 60 k-points, 4 steps) on 16 vCPUs, summing to 3.4 min.", "r²SCAN+rVV10 single point with band energies, 3 runs (22 atoms, spin-polarised): from 88 s (18 k-points, bands at 11 k-points) to 4.3 min (60 k-points, bands at 114 k-points) on 16 vCPUs (Intel Xeon), summing to 8.0 min.", "r²SCAN+rVV10+SOC single point with band energies (22 atoms, 18 k-points, bands at 11 k-points): 3.2 min on 16 vCPUs (Intel Xeon).", "Together these used 4.9 vCPU-hours."]}}